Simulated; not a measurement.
{"material": "amorphous Zr₇₇Ni₉P₈Ta₆", "nominal_atomic_percent": {"Ni": 9.0, "P": 8.0, "Ta": 6.0, "Zr": 77.0}, "how_its_cells_were_made": "The learned potential PET-MAD-S 1.6 cooled 6 melts of about 100 atoms (starting temperature 2300 to 2500 K) at 25 to 28 K/ps, with its pressure corrected to DFT's, to 45% of their starting temperature, and then to 300 K in a few ps. VASP, in r²SCAN at one k-point, without spin, then relaxed each glass's atoms and volume at 0 K. So fast a quench leaves more disorder than a real glass has, and the composition may really crystallise or unmix.", "cells": 6, "density": {"method": "The volume that VASP's r²SCAN gave after the learned potential's quench.", "known_error": "Against 31 measured amorphous metals it was 3% high on average, and its root-mean-square error in a change was 9%.", "g_per_cm3": 7.07}, "resistivity": {"method": "Calculated by the Kubo–Greenwood formula, in r²SCAN without spin, by our plane-wave PAW DFT code, at 500 eV on a shifted 3×3×3 mesh. The formula's delta function is broadened to a half-width of 0.1 eV at 1/e of its height. The cells' conductivities are averaged over the axes and then over the cells. The structure is VASP's relaxed one, with no thermal motion, so the temperature enters only by the Fermi function. Spin–orbit coupling, localisation beyond the cell, and a real sample's impurities, voids and surfaces are left out.", "known_error": "It narrowly missed our bar on 93 measured amorphous metals with under 40% of Mn, Fe and Co. It was about 10% low on average, and the root-mean-square error of the logarithm was 26% (32% among films), against 53% for one constant. By a split made afterwards, the 71 that are based on transition metals give 21% against 28%, with 83% of clearly different pairs in the right order, where our bar is 85%. All ten that measure over 300 µΩ cm came out at 0.4 to 0.7 of that. Only one of the 93 held nitrogen, and none was a boride or phosphide of an early transition metal.", "numerical_tests": "In tests on other cells, a 4×4×4 mesh moved seven resistivities by −2 to +7%. In PBEsol, 200 atoms moved three glasses' by about 1%, and raised a better conductor's by 19%. Our own sum on VASP's matrix elements agreed within 3% in three cells, in r²SCAN and PBEsol.", "cautions": ["Some of these results are doubtful; see the notes after them."], "at_300_k_microohm_cm": 162.0, "its_standard_error_over_the_cells": 3.0, "by_cell_microohm_cm": {"1": 174.0, "2": 149.0, "3": 163.0, "4": 160.0, "5": 162.0, "6": 163.0}, "at_other_broadenings_microohm_cm": {"0.05 eV": 163.0, "0.2 eV": 159.0, "0.4 eV": 152.0}, "notes_on_the_results": {"cautions": ["In cell 6, the program found no broadening at which the conductivity is level at 300 K.", "Among the checked alloys that were calculated at 100 to 200 µΩ cm, one constant did as well as this method (22%), so a small difference from another such alloy may not be real."]}}, "thermal_conductivity": {"method": "The electrons' part is from the same Kubo–Greenwood sums, in r²SCAN without spin, by our plane-wave PAW DFT code. The vibrations' part is by the harmonic theory of Allen and Feldman, in r²SCAN without spin, by our plane-wave PAW DFT code. That relaxed the atoms of cells 1 and 2 again, and found the force constants by perturbation theory, at 500 eV and Γ with the levels smeared by 0.2 eV. They were interpolated to 4×4×4 wavevectors, and the theory's delta function was given a standard deviation of 0.46 to 0.48 meV. The structure is frozen at every temperature. Anharmonicity and the long free paths of sound waves are left out.", "known_error": "It failed our check on 17 totals from laboratories, with a root-mean-square error of the logarithm of 44%, against 42% for a guess from one resistivity for all. Without one paper's three Fe–Sn films, whose values are indirect, those are 27 and 39%. By a split made afterwards, the seven non-magnetic ones, all bulk glasses of Zr or Pd, give 9 and 15%, but are too few to judge by. The electrons' part has the resistivity's error. In five non-magnetic glasses the vibrations' part was 0.4 to 0.8 of what the measured total leaves after the Wiedemann–Franz law. Only room temperature was compared.", "total_at_300_k_w_per_m_k": 5.1, "electrons_part_at_300_k_w_per_m_k": 4.57, "their_lorenz_number_v2_per_k2": 2.46e-08, "vibrations_part_at_300_k_w_per_m_k": 0.54, "total_by_temperature_w_per_m_k": {"100 K": 1.95, "150 K": 2.77, "200 K": 3.55, "250 K": 4.33, "300 K": 5.1, "400 K": 6.67, "500 K": 8.26, "600 K": 9.88}}, "thermopower": {"method": "The same Kubo–Greenwood sums, in r²SCAN without spin, by our plane-wave PAW DFT code.", "known_error": "It isn't converged in the mesh or the broadening, and halving or doubling that flipped its sign in about a third of 270 alloys. In three papers' nine glasses, eight of them based on Ca or Ga, its sign was right, and its root-mean-square error was 4 µV/K, against 6 for guessing zero. It didn't follow their changes with composition.", "at_300_k_microvolt_per_k": 2.6, "its_standard_error_over_the_cells": 1.0, "at_other_broadenings_microvolt_per_k": {"0.05 eV": 3.8, "0.2 eV": 1.5}}, "density_of_states": {"method": "Our sums over the same levels, in r²SCAN without spin, by our plane-wave PAW DFT code, each broadened by exp(−x²/s²) with s = 0.15 eV, and counting both spins.", "known_error": "It wasn't checked against measurements. A measured Sommerfeld coefficient is larger than the bare one, by the electrons' coupling to vibrations and spins.", "at_the_fermi_level_per_ev_and_atom": 0.99, "bare_sommerfeld_coefficient_mj_per_k2_and_mole_of_atoms": 2.3, "by_depth_below_the_fermi_level_per_ev_and_atom": {"0.5 eV": 1.2, "1 eV": 1.2, "1.5 eV": 1.07, "2 eV": 1.11, "2.5 eV": 1.26, "3 eV": 1.04, "3.5 eV": 0.32, "4 eV": 0.4, "4.5 eV": 0.41, "5 eV": 0.33, "5.5 eV": 0.14, "6 eV": 0.05, "6.5 eV": 0.0, "7 eV": 0.0, "7.5 eV": 0.0, "8 eV": 0.0}}, "thermodynamics": {"method": "Our harmonic sums over the modes of cells 1 and 2, in r²SCAN without spin, by our plane-wave PAW DFT code, at constant volume and with no part for electrons or spins.", "known_error": "They weren't checked against measurements. They leave out anharmonicity, expansion, the glass transition and the configurational entropy.", "heat_capacity_j_per_g_k": {"100 K": 0.195, "150 K": 0.235, "200 K": 0.253, "250 K": 0.262, "300 K": 0.267, "400 K": 0.273, "500 K": 0.276, "600 K": 0.277}, "vibrational_entropy_at_300_k_j_per_k_and_mole_of_atoms": 37.2, "zero_point_energy_mev_per_atom": 27.3}, "run_times": ["r²SCAN ground state and Kubo–Greenwood sums in our DFT code, 6 runs (100 atoms): 404 to 456 s each on 16 vCPUs (AMD EPYC).", "r²SCAN relaxation, perturbation theory and Allen–Feldman sums in our DFT code, 2 runs (100 atoms): 3,650 to 4,960 s each on 16 vCPUs (AMD EPYC)."]}